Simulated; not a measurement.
{"material": "amorphous SiO₂/largely crystalline HfO₂ with an oxide layer of 50% Dy and 50% Lu", "family": "dipole layers between amorphous silica and largely crystalline hafnia", "design": {"dopant": "Lu", "codopant": "Dy", "share": 50}, "added_cations_1e14_per_cm2": {"Dy": 3.63, "Lu": 3.63}, "method": "Learned potentials made this structure. NEP89 quenched the two films, and PET-MAD relaxed them, and then, with every mass set to 25 u, melted the middle of the stack at 5000 K, held it at 3200 K for 4.5 ps, cooled it to 1400 K in 9 ps and then to 100 K, and relaxed it. r²SCAN in our DFT code at 500 eV (PAW, Γ point, dipole correction) then relaxed it for up to 12 steps, towards 0.12 eV/Å. Atoms tagged 0 stayed where the potentials put them, and those tagged 2 moved as one body. The undoped stacks' and crystalline oxides' values were calculated beforehand in our DFT code, with the same PAW files. A threshold shift is the vacuum step of a blank, which is the same stack with a layer of HfO₂, less this stack's. The learned potential is poor for open 4f shells, so it melted Y in place of Dy, and only the DFT relaxation tells the two apart. There Dy is trivalent, with its 4f electrons held in the core, so their levels are left out of the gap.", "check_against_measurements": "This method missed its check: for six elements, differences between mean shifts were 0.32 V off, where 0.25 was allowed and predicting no change gives 0.44. That supports a large change's direction, and not its size. The other quantities are unchecked. Measured with Dy alone, in other stacks: about −0.25 V from a 1 nm cap, of which an unknown share reached the interface (Van Elshocht et al., Journal of Vacuum Science and Technology B 27, 209, 2009). No measured shift was compared for Lu.", "limits": "There is no silicon channel, gate metal or fixed charge, and the layer was put at the interface by hand. The potentials have no explicit long-range electrostatics. PET-MAD's energies favour large dipoles more than r²SCAN's do, so it probably exaggerates differences between layers. The slab's free faces can set its gap. The melt's height is fixed by an assumed volume for each oxide, which the added thickness mostly repeats.", "note": "This is one small glass. Its step scatters from glass to glass by 0.6 to 1.2 V, depending on the layer, so only the mean of many is a prediction. A state's shares are as our DFT code divides it among the atoms, and another division would give other shares.", "caution": "Some of these results are doubtful; see the notes after them.", "zero_of_the_shifts": "The blank only adds HfO₂ to HfO₂, which should shift nothing, yet its vacuum step lies 0.26 ± 0.05 V from that of the stack with no layer, for an unknown cause. So the zero of these shifts is unsure by about that much, and those from the blank were mostly more negative than the measured ones.", "threshold_shift_of_all_cells_V": {"mean": -0.386, "standard_error": 0.072, "cells": 128, "mean_from_the_stack_with_no_layer": -0.121}, "r2SCAN": {"vacuum_step_hafnia_less_silica_eV": 0.013, "slab_gap_eV": 3.89, "highest_filled_state_shares": {"Si": 0.0, "O": 0.91, "Hf": 0.03, "Lu": 0.05, "Dy": 0.01}, "lowest_empty_state_shares": {"Si": 0.22, "O": 0.69, "Hf": 0.01, "Lu": 0.04, "Dy": 0.04}, "threshold_shift_V": -1.879, "largest_force_left_eV_per_angstrom": 0.114, "dopants": {"Dy": {"effective_coordination_number": 4.95, "oxygen_bond_angstrom": 2.242, "share_of_its_oxygens_on_Si": 0.57, "share_of_its_oxygens_on_Hf": 0.57}, "Lu": {"effective_coordination_number": 5.33, "oxygen_bond_angstrom": 2.201, "share_of_its_oxygens_on_Si": 0.48, "share_of_its_oxygens_on_Hf": 0.62}}, "Si_O_Si_bridges": 39, "oxygens_on_one_Si": 18, "O_O_bonds": 0}, "structure_from_the_learned_potentials": {"cell_angstrom": [10.5, 10.5, 29.0], "elements": "Si O O O O Si O Si O O O O O O O O Si O O O O Si Si O Si Si Si Si O O O O O O O O O Si O O O Si Si O O O Si O Si Si Si Si O O Si O O O O O O O Si Si O O Si Si O Si O O O O O O O Hf O O O O O O Hf Hf Hf Hf Hf Hf Hf O O Hf Hf Hf Hf Hf Hf Hf Hf Hf Hf O O O O O Hf O O O Hf O O Hf O O O O O O O O O O O O O Hf O O Hf O O O O O Hf O O O O O O O O O Lu O O O O Lu Dy Lu O O Lu Dy O Dy O Dy", "tags": "00000110011001011111111110001000100000011011111001110100100101001111111022111212111212111222212111111221221221112122111222122212221122221112211211111111111111111111", "positions_angstrom": [[9.438, 1.567, 7.352], [3.667, 6.087, 7.511], [10.252, 8.343, 5.731], [7.912, 2.169, 7.504], [0.241, 3.894, 8.633], [9.892, 9.238, 12.007], [5.61, 4.113, 14.056], [0.986, 3.529, 7.259], [6.335, 0.138, 7.266], [6.316, 5.889, 11.81], [6.11, 0.122, 13.318], [3.45, 8.221, 9.034], [4.907, 9.695, 5.374], [1.297, 2.08, 10.726], [9.073, 8.654, 8.23], [2.431, 4.016, 12.068], [1.83, 5.588, 11.897], [6.836, 0.409, 10.884], [0.986, 5.56, 10.519], [1.884, 3.608, 15.065], [0.391, 8.959, 13.221], [6.305, 7.112, 10.824], [6.83, 9.846, 12.108], [2.159, 8.985, 15.976], [10.169, 4.964, 9.751], [6.342, 1.71, 7.621], [2.511, 9.424, 8.444], [1.383, 8.343, 5.934], [6.517, 7.198, 15.591], [2.467, 2.821, 7.382], [5.47, 8.047, 7.314], [5.261, 2.635, 6.805], [4.236, 0.33, 10.678], [9.355, 0.16, 6.571], [1.267, 4.969, 6.585], [10.402, 2.577, 6.496], [9.43, 6.233, 8.971], [3.481, 10.419, 5.786], [10.253, 1.352, 8.745], [1.727, 10.173, 9.647], [5.29, 6.648, 9.609], [2.72, 5.62, 6.264], [2.483, 2.159, 14.769], [5.252, 2.554, 11.714], [5.816, 1.967, 9.14], [5.825, 8.521, 11.631], [1.388, 2.703, 12.213], [7.583, 8.795, 5.986], [6.082, 9.27, 6.451], [5.489, 1.329, 10.592], [7.525, 0.648, 16.138], [9.091, 7.701, 9.523], [2.229, 6.995, 5.501], [10.169, 0.158, 11.208], [9.071, 9.065, 6.642], [2.196, 9.582, 5.216], [10.478, 3.258, 12.798], [1.453, 8.596, 7.54], [3.56, 4.339, 5.598], [7.604, 7.662, 10.099], [3.37, 10.364, 7.426], [10.051, 8.159, 10.748], [4.518, 7.212, 8.323], [3.714, 2.834, 6.285], [8.864, 8.334, 16.309], [9.154, 4.332, 10.896], [7.248, 8.369, 16.365], [8.928, 3.814, 12.492], [3.189, 6.492, 11.932], [0.56, 0.81, 10.044], [1.956, 1.65, 13.274], [3.457, 1.497, 5.355], [0.334, 9.764, 21.758], [3.839, 1.99, 21.966], [9.037, 5.734, 19.201], [0.16, 0.544, 17.951], [5.642, 0.442, 19.67], [7.337, 0.518, 23.347], [5.601, 3.254, 20.03], [7.333, 9.764, 21.759], [0.976, 5.898, 18.329], [3.266, 6.621, 15.695], [2.087, 3.675, 20.156], [5.585, 6.924, 23.777], [7.303, 4.628, 19.51], [3.837, 0.516, 23.345], [6.065, 2.158, 13.7], [7.369, 9.774, 19.633], [2.363, 7.224, 17.276], [2.086, 8.355, 22.242], [9.086, 3.108, 22.262], [9.084, 4.482, 23.731], [2.087, 1.668, 23.782], [9.76, 6.757, 17.518], [5.586, 8.354, 22.242], [0.356, 9.696, 19.61], [2.117, 1.798, 17.979], [9.15, 1.948, 18.563], [5.403, 7.048, 18.606], [3.934, 4.448, 19.673], [3.822, 9.859, 19.52], [7.335, 5.774, 23.357], [3.835, 5.775, 23.356], [5.577, 8.487, 20.121], [9.085, 6.923, 23.777], [5.584, 9.729, 23.709], [6.531, 5.534, 17.772], [2.084, 4.482, 23.731], [5.587, 3.106, 22.263], [3.689, 3.118, 18.129], [8.748, 4.877, 13.709], [2.13, 0.633, 19.594], [0.335, 5.774, 23.355], [3.483, 9.114, 13.614], [3.834, 4.514, 21.777], [0.336, 0.518, 23.345], [9.089, 8.59, 20.066], [8.998, 0.584, 19.953], [0.466, 8.457, 17.967], [0.335, 4.516, 21.776], [5.585, 4.483, 23.731], [7.336, 4.516, 21.776], [2.108, 8.649, 20.121], [0.336, 1.993, 21.966], [9.088, 9.727, 23.71], [2.084, 6.924, 23.775], [3.616, 6.023, 18.501], [3.836, 7.238, 21.96], [0.335, 7.237, 21.959], [9.086, 8.353, 22.242], [6.588, 1.906, 15.719], [9.108, 3.331, 20.134], [2.088, 3.107, 22.262], [9.087, 1.666, 23.784], [7.335, 7.237, 21.959], [7.338, 1.992, 21.968], [7.588, 0.586, 17.798], [9.088, 5.249, 16.368], [0.283, 4.538, 19.623], [5.589, 1.667, 23.784], [2.087, 9.729, 23.71], [0.377, 3.074, 18.2], [3.895, 0.575, 17.695], [3.831, 9.763, 21.757], [8.306, 9.277, 12.439], [1.921, 1.156, 15.959], [6.593, 9.796, 15.841], [8.986, 0.695, 15.557], [4.739, 4.654, 12.267], [7.509, 3.106, 18.152], [6.975, 8.365, 18.001], [0.985, 5.978, 13.193], [0.646, 6.79, 15.895], [2.058, 7.615, 14.262], [7.075, 5.143, 15.541], [5.582, 1.976, 18.227], [3.974, 8.486, 17.965], [4.078, 1.743, 14.678], [0.163, 4.907, 14.884], [3.999, 10.064, 15.585], [7.805, 2.681, 12.762], [0.136, 9.82, 16.085], [5.636, 5.77, 20.111], [3.584, 9.028, 11.565]]}, "structure_after_r2SCAN": {"cell_angstrom": [10.5, 10.5, 29.0], "elements": "Si O O O O Si O Si O O O O O O O O Si O O O O Si Si O Si Si Si Si O O O O O O O O O Si O O O Si Si O O O Si O Si Si Si Si O O Si O O O O O O O Si Si O O Si Si O Si O O O O O O O Hf O O O O O O Hf Hf Hf Hf Hf Hf Hf O O Hf Hf Hf Hf Hf Hf Hf Hf Hf Hf O O O O O Hf O O O Hf O O Hf O O O O O O O O O O O O O Hf O O Hf O O O O O Hf O O O O O O O O O Lu O O O O Lu Dy Lu O O Lu Dy O Dy O Dy", "tags": "00000110011001011111111110001000100000011011111001110100100101001111111022111212111212111222212111111221221221112122111222122212221122221112211211111111111111111111", "positions_angstrom": [[9.438, 1.567, 7.352], [3.667, 6.087, 7.511], [10.252, 8.343, 5.731], [7.912, 2.169, 7.504], [0.241, 3.894, 8.633], [9.961, 9.245, 11.981], [5.896, 3.982, 13.998], [0.986, 3.529, 7.259], [6.335, 0.138, 7.266], [6.347, 5.852, 11.774], [6.151, 0.016, 13.226], [3.45, 8.221, 9.034], [4.907, 9.695, 5.374], [1.423, 2.073, 10.551], [9.073, 8.654, 8.23], [2.586, 4.026, 11.805], [1.95, 5.585, 11.698], [6.879, 0.375, 10.81], [1.104, 5.638, 10.33], [2.322, 3.566, 14.689], [0.499, 8.976, 13.167], [6.323, 7.075, 10.789], [6.878, 9.775, 12.009], [2.574, 8.86, 15.688], [10.232, 4.998, 9.709], [6.342, 1.71, 7.621], [2.511, 9.424, 8.444], [1.383, 8.343, 5.934], [6.977, 7.012, 15.187], [2.467, 2.821, 7.382], [5.47, 8.047, 7.314], [5.261, 2.635, 6.805], [4.283, 0.372, 10.537], [9.355, 0.16, 6.571], [1.267, 4.969, 6.585], [10.402, 2.577, 6.496], [9.43, 6.233, 8.971], [3.481, 10.419, 5.786], [10.253, 1.352, 8.745], [1.73, 10.141, 9.647], [5.312, 6.626, 9.571], [2.72, 5.62, 6.264], [2.828, 2.064, 14.495], [5.365, 2.544, 11.673], [5.866, 2.022, 9.125], [5.839, 8.502, 11.524], [1.627, 2.67, 12.031], [7.583, 8.795, 5.986], [6.082, 9.27, 6.451], [5.551, 1.338, 10.547], [7.948, 0.451, 15.785], [9.114, 7.702, 9.521], [2.229, 6.995, 5.501], [10.221, 0.187, 11.21], [9.071, 9.065, 6.642], [2.196, 9.582, 5.216], [10.716, 3.126, 12.677], [1.453, 8.596, 7.54], [3.56, 4.339, 5.598], [7.628, 7.637, 10.083], [3.37, 10.364, 7.426], [10.101, 8.18, 10.708], [4.518, 7.212, 8.323], [3.714, 2.834, 6.285], [9.337, 8.224, 15.909], [9.308, 4.314, 10.866], [7.73, 8.169, 15.955], [9.162, 3.675, 12.399], [3.271, 6.532, 11.822], [0.586, 0.808, 10.017], [2.318, 1.586, 12.979], [3.457, 1.497, 5.355], [0.806, 9.482, 21.285], [4.31, 1.708, 21.493], [9.452, 5.522, 18.915], [0.645, 0.408, 17.582], [6.114, 0.206, 19.203], [7.809, 0.236, 22.874], [6.056, 3.022, 19.576], [7.804, 9.481, 21.287], [1.377, 5.829, 18.078], [3.659, 6.479, 15.326], [2.538, 3.341, 19.617], [6.056, 6.642, 23.305], [7.747, 4.394, 19.104], [4.308, 0.234, 22.872], [6.292, 2.07, 13.559], [7.845, 9.54, 19.185], [2.77, 7.098, 16.959], [2.557, 8.073, 21.769], [9.558, 2.826, 21.789], [9.555, 4.2, 23.258], [2.558, 1.386, 23.309], [10.143, 6.732, 17.344], [6.057, 8.072, 21.769], [0.836, 9.544, 19.179], [2.551, 1.694, 17.699], [9.6, 1.731, 18.125], [5.836, 6.841, 18.203], [4.396, 4.24, 19.213], [4.285, 9.659, 19.08], [7.806, 5.492, 22.884], [4.306, 5.493, 22.883], [6.04, 8.264, 19.673], [9.556, 6.641, 23.304], [6.056, 9.447, 23.236], [6.911, 5.299, 17.414], [2.555, 4.2, 23.258], [6.058, 2.824, 21.79], [4.184, 2.972, 17.64], [9.02, 4.718, 13.617], [2.584, 0.437, 19.25], [0.806, 5.492, 22.882], [3.667, 9.075, 13.388], [4.305, 4.232, 21.304], [0.808, 0.236, 22.872], [9.57, 8.307, 19.531], [9.473, 0.344, 19.532], [0.927, 8.358, 17.552], [0.806, 4.234, 21.303], [6.057, 4.2, 23.258], [7.807, 4.234, 21.303], [2.6, 8.401, 19.62], [0.807, 1.71, 21.494], [9.56, 9.445, 23.237], [2.556, 6.642, 23.303], [4.032, 5.865, 18.128], [4.307, 6.956, 21.488], [0.806, 6.955, 21.486], [9.557, 8.071, 21.77], [6.894, 1.66, 15.505], [9.565, 3.074, 19.686], [2.559, 2.824, 21.789], [9.558, 1.384, 23.311], [7.807, 6.955, 21.486], [7.809, 1.71, 21.495], [8.071, 0.331, 17.425], [9.478, 5.205, 16.203], [0.708, 4.33, 19.185], [6.06, 1.385, 23.312], [2.558, 9.447, 23.238], [0.77, 2.952, 17.69], [4.268, 0.422, 17.326], [4.302, 9.481, 21.284], [8.36, 9.238, 12.367], [2.223, 1.095, 15.655], [7.059, 9.59, 15.471], [9.392, 0.669, 15.198], [4.807, 4.631, 12.382], [7.976, 2.91, 17.686], [7.489, 8.078, 17.593], [1.089, 5.902, 12.995], [1.061, 6.641, 15.66], [2.374, 7.453, 14.008], [7.483, 4.961, 15.316], [6.029, 1.773, 17.771], [4.502, 8.333, 17.48], [4.401, 1.637, 14.459], [0.486, 4.77, 14.742], [4.437, 9.889, 15.289], [8.047, 2.536, 12.603], [0.562, 9.727, 15.662], [6.074, 5.55, 19.713], [3.589, 9.086, 11.385]]}, "notes_on_the_results": {"known_limit": "Where our DFT code holds a lanthanide's 4f shell in the core, it uses pslibrary's PAW files with an added f projector. That projector was set by agreement with VASP, so a repeat in VASP isn't wholly independent. "}, "run_times": ["melt and quench of 2 cells with the learned potential PET-MAD, 64 runs (164 atoms): 3,044 to 5,144 s each on 4 vCPUs (AMD EPYC).", "r²SCAN relaxation in our DFT code, 128 runs (164 atoms): 127 to 1,263 s each on 16 vCPUs (AMD EPYC, Intel Xeon).", "HSE06 single point in our DFT code, 4 runs (164 atoms): 567 to 900 s each on 16 vCPUs (AMD EPYC)."]}